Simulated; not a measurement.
{"conductor": "NiAl (CsCl type)", "boundary": "Σ9 (221)[1-10] symmetric tilt boundary", "disorientation_deg": 38.9, "guest": "P in place of Ni", "series": ["The resistance that guests add to the Σ9 (221)[1-10] symmetric tilt boundary of NiAl (CsCl type)", "The resistance that P adds to conductors' grain boundaries"], "method": "Landauer transmission at zero bias between two semi-infinite perfect crystals, from plane-wave PAW DFT in our DFT code, in r²SCAN, PBEsol and LAK (the meta-GGA of Lebeda, Aschebrock and Kümmel), all on one structure. The junction's potential comes from a slab of 102 atoms, with about 15 Å or more of each crystal, k-points that span 38 Å or more, a Gaussian smearing of 0.1 eV and no search for lower electronic states. Each crystal's potential comes from a bulk run of its own. The plane waves fade out smoothly around 480 eV in r²SCAN, 360 eV in PBEsol and 570 eV in LAK. The conductance per area, G, is averaged over the electrons' energies at 300 K, with the atoms at rest, and is summed over 598 inequivalent k-points in r²SCAN, which the program refined. With G₁ and G₂ the perfect crystals' ballistic conductances, the specific resistance is 1/G − (1/G₁ + 1/G₂)/2, a formula that takes the arriving electrons' directions to be randomised. 1 fΩ m² is 10⁻¹⁵ Ω m². Those sizes and methods are of the cell with 4.06 guests per nm². The clean boundary has the same cutoffs, in its own repeat.", "structure_found_by": "The clean boundary is flat, ordered and at 0 K. 5,180 trials on interatomic potentials, ranked by the learned potential PET-MAD, proposed its forms, at the crystal's own composition. r²SCAN relaxed the best in a periodic bicrystal, whose boundaries are about 14 Å apart, and this is the lowest that ended soundly, or the simplest that ties with it. It was then set between two perfect crystals at r²SCAN's lattice, which were held at the offset of that bicrystal's grains, and r²SCAN relaxed the 20 Å between them again, in a slab with about 7 Å or more of each. At 1.35 guests per nm², a learned potential proposed the guest's sites, r²SCAN relaxed 6 of them, and the lowest sound one was taken. Each denser cell starts from that site in a smaller repeat, with no new search, so it needn't be the lowest form at its coverage, and whether it would form wasn't calculated. Every cell was relaxed as a bicrystal with guests at one of its two boundaries, whose grains could part and slide, and then between perfect crystals as the clean one was. The guests are an ordered array, and not a random one. The dilute guest had no moment over 0.1 μB, so no cell has spin.", "tests": "On 15 ordered grain boundaries in 11 conductors, 25 Å of each crystal in the slab changed the resistance by at most 0.5%. Relaxing a region about 10 Å thicker around each of those boundaries changed its resistance by at most 2%. As a second code, SIESTA with TBtrans repeated 200 of our smaller ordered boundaries in PBEsol, on the same structures and by the same formula. Of those, 95 had a guest, and 183 were drawn at random. It gave no result on 2 more. Our DFT code's whole resistance differed from SIESTA's by a median 1.3%, and by at most 20%. In seven null tests, in which the guest was the host's own atom in a shaken supercell, the resistance came within 1.5% of the clean boundary's, and our margin for a real change is twice that. Without the refined run, what the guests add in the main method moved by a median 0.2% of the clean boundary's resistance, and by at most 3%, in 51 cells of 19 cases. A null test at copper's coherent twin was then 3.6% off, so without that run the margin is 7% at a boundary that reflects under a tenth.", "lab_check": "We found no usable measurement of what a known amount of an impurity adds to a boundary's resistance. On elemental metals' clean boundaries this method missed its lab check, as in earlier studies, since real polycrystals resisted up to several times as much.", "doubts": ["Some of these results are doubtful; see the notes after them."], "the_dilute_site": {"about": "In r²SCAN, PBEsol and RPBE, on r²SCAN's structures, scaled to each method's lattice, at a fixed length and at 0 K. A negative energy favours the boundary over the guest's lowest such site in the bulk. In 20 tests, twice the area moved such an energy by about 0.04 eV on average (3 to 6% of the mean size), and by 0.2 eV at most. The lab check above isn't of these energies.", "sort": "in place of Ni", "distance_from_the_boundary's_plane_A": 1.37, "segregation_energy_eV": {"r²SCAN": -1.77, "PBEsol": -1.58, "RPBE": -1.46}}, "by_coverage": [{"guests_per_nm2": 1.35, "guests'_spacing_along_their_rows_and_between_those_A": [8.6, 8.6], "doubts": ["Some of these results are doubtful; see the notes after them."], "results": {"r²SCAN": {"specific_resistance_fOhm_m2": 1.09, "conductance_per_fOhm_m2": 0.4929, "perfect_crystal's_ballistic_conductance_per_fOhm_m2": 1.06, "percent_of_channels_reflected": 53.5, "program's_estimate_of_the_k_sum's_error_in_the_conductance_percent": 0.8}, "PBEsol": {"specific_resistance_fOhm_m2": 1.03, "conductance_per_fOhm_m2": 0.5075, "perfect_crystal's_ballistic_conductance_per_fOhm_m2": 1.06, "percent_of_channels_reflected": 52.3, "program's_estimate_of_the_k_sum's_error_in_the_conductance_percent": 0.7}, "LAK": {"specific_resistance_fOhm_m2": 1.15, "conductance_per_fOhm_m2": 0.4784, "perfect_crystal's_ballistic_conductance_per_fOhm_m2": 1.06, "percent_of_channels_reflected": 54.8, "program's_estimate_of_the_k_sum's_error_in_the_conductance_percent": 0.9}}, "clean_boundary's_specific_resistance_fOhm_m2": {"r²SCAN": 1.11, "PBEsol": 1.06, "LAK": 1.18}, "added_resistance_fOhm_m2": {"r²SCAN": -0.03, "PBEsol": -0.03, "LAK": -0.03}, "added_as_percent_of_the_clean": {"r²SCAN": -3, "PBEsol": -3, "LAK": -3}, "agreement": "The change is within our margin of 3% in every method.", "in_r²SCAN": {"guest's_neighbours_within_1.25_times_its_shortest_bonds_A": {"Ni": [2.2, 2.31, 2.49, 2.49], "Al": [2.49, 2.51, 2.72, 2.72, 2.79, 2.79]}, "widening_over_the_clean_boundary_A": 0.05, "grains'_slide_from_the_start_A": 0.09, "largest_change_in_a_distance_under_3.5_A_from_the_start_A": 0.03, "guest's_Bader_charge_e": -1.55}, "notes_on_the_results": {"doubts": ["In r²SCAN and PBEsol and LAK this cell or the clean one lacks the second, refined self-consistent run, so their difference is less sure."]}}, {"guests_per_nm2": 4.06, "guests'_spacing_along_their_rows_and_between_those_A": [4.0, 6.1], "doubts": ["Some of these results are doubtful; see the notes after them."], "results": {"r²SCAN": {"specific_resistance_fOhm_m2": 1.28, "conductance_per_fOhm_m2": 0.4505, "perfect_crystal's_ballistic_conductance_per_fOhm_m2": 1.06, "percent_of_channels_reflected": 57.5, "program's_estimate_of_the_k_sum's_error_in_the_conductance_percent": 0.6}, "PBEsol": {"specific_resistance_fOhm_m2": 1.23, "conductance_per_fOhm_m2": 0.4611, "perfect_crystal's_ballistic_conductance_per_fOhm_m2": 1.06, "percent_of_channels_reflected": 56.6, "program's_estimate_of_the_k_sum's_error_in_the_conductance_percent": 0.6}, "LAK": {"specific_resistance_fOhm_m2": 1.32, "conductance_per_fOhm_m2": 0.4406, "perfect_crystal's_ballistic_conductance_per_fOhm_m2": 1.06, "percent_of_channels_reflected": 58.4, "program's_estimate_of_the_k_sum's_error_in_the_conductance_percent": 0.6}}, "clean_boundary's_specific_resistance_fOhm_m2": {"r²SCAN": 1.11, "PBEsol": 1.06, "LAK": 1.18}, "added_resistance_fOhm_m2": {"r²SCAN": 0.16, "PBEsol": 0.17, "LAK": 0.15}, "added_as_percent_of_the_clean": {"r²SCAN": 15, "PBEsol": 16, "LAK": 12}, "agreement": "All 3 methods with a value have it raise the resistance, by 12% to 16%.", "in_r²SCAN": {"guest's_neighbours_within_1.25_times_its_shortest_bonds_A": {"Ni": [2.24, 2.25, 2.51, 2.51], "Al": [2.49, 2.56, 2.74, 2.74, 2.78, 2.78]}, "widening_over_the_clean_boundary_A": 0.13, "grains'_slide_from_the_start_A": 0.34, "largest_change_in_a_distance_under_3.5_A_from_the_start_A": 0.25, "guest's_Bader_charge_e": -1.51}, "notes_on_the_results": {"doubts": ["In r²SCAN and PBEsol and LAK this cell or the clean one lacks the second, refined self-consistent run, so their difference is less sure."]}}], "the_boundary": {"about": "In r²SCAN, for the clean boundary in the periodic bicrystal. A bond joins unlike atoms within 3.1 Å. An atom is disturbed if its neighbours lie, as a root mean square, over a tenth of the shortest bond from their places in either grain.", "lattice_constants_A": [2.864, 2.864, 2.864], "energy_J_m2": 1.198, "excess_volume_A3_per_A2": 0.5, "repeat's_area_A2": 24.6, "the_boundary's_plane_is": "no mirror or glide plane", "disturbed_atoms_per_nm2": 61.0, "net_bonds_missing_per_nm2": 24.4, "shortest_distances_A": {"bicrystal": {"Al–Al": 2.65, "Al–Ni": 2.34, "Ni–Ni": 2.4}, "bulk": {"Al–Al": 2.86, "Al–Ni": 2.48, "Ni–Ni": 2.86}}}, "structure_at_4.06_guests_per_nm2": {"guest's_place_among_the_atoms_between_counted_from_0": 21, "repeat_in_the_plane_A": [[4.05, 0.0, 0.0], [2.025, 6.075, 0.0]], "lower_crystal": {"fills_the_heights_below_A": 4.28, "vectors_A": [[4.05, 0.0, 0.0], [-2.025, 6.075, 0.0], [0.0, -2.7, 0.9546]], "atoms_A": [["Ni", 2.025, 4.864, 4.518], ["Al", 2.025, 4.189, 6.905]]}, "atoms_between_A": [["Ni", 2.025, 4.865, 4.519], ["Al", 4.05, 3.518, 5.0], ["Ni", 2.025, 2.16, 5.465], ["Al", 4.05, 0.819, 5.958], ["Ni", 4.05, 5.556, 6.428], ["Al", 2.025, 4.19, 6.898], ["Ni", 4.05, 2.845, 7.39], ["Al", 2.025, 1.504, 7.86], ["Ni", 4.05, 0.13, 8.358], ["Al", 4.05, 4.85, 8.774], ["Ni", 2.025, 3.547, 9.305], ["Al", 4.05, 2.117, 9.796], ["Ni", 2.025, 0.726, 10.14], ["Al", 2.025, 5.619, 10.953], ["Ni", 4.05, 4.154, 11.065], ["Al", 2.025, 2.761, 11.589], ["Ni", 4.05, 1.894, 12.497], ["Ni", 2.025, 0.165, 12.512], ["Al", 4.05, 4.013, 13.449], ["Al", 2.025, 5.987, 13.724], ["Al", 2.025, 1.822, 14.194], ["P", 2.024, 4.103, 15.347], ["Ni", 4.049, 5.585, 15.366], ["Al", 4.05, 0.948, 16.183], ["Ni", 2.025, 2.26, 16.618], ["Al", 4.05, 3.588, 17.124], ["Ni", 2.025, 4.896, 17.458], ["Al", 2.025, 0.198, 18.014], ["Ni", 4.05, 1.568, 18.477], ["Al", 2.025, 2.898, 19.021], ["Ni", 4.05, 4.268, 19.473], ["Al", 2.025, 5.611, 19.914], ["Ni", 2.025, 0.863, 20.414], ["Al", 4.05, 2.221, 20.889], ["Ni", 2.025, 3.586, 21.37], ["Al", 4.05, 4.931, 21.848], ["Ni", 4.05, 0.202, 22.33], ["Al", 2.025, 1.556, 22.794], ["Ni", 4.05, 2.908, 23.27], ["Al", 2.025, 4.25, 23.758]], "upper_crystal": {"fills_the_heights_above_A": 23.991, "vectors_A": [[-4.05, 0.0, 0.0], [2.025, -6.075, 0.0], [0.0, 2.7, 0.9546]], "atoms_A": [["Ni", 4.05, 1.553, 18.502], ["Al", 4.05, 2.228, 20.889]]}}, "notes_on_the_results": {"doubts": ["Few or none of the search's random starts led straight to this form, so a lower one may well exist."]}, "run_times": ["r²SCAN relaxation between two leads, in our DFT code (70 atoms): 10 s on one H200.", "r²SCAN relaxation of a bicrystal and its third vector, in our DFT code, 2 runs (168 atoms): 56 to 74 s each on 32 vCPUs (AMD EPYC, AMD EPYC 9755).", "r²SCAN relaxation between two leads, in our DFT code, 2 runs (70 to 210 atoms): 45 to 383 s each on 32 vCPUs (AMD EPYC, AMD EPYC 9755).", "r²SCAN transmission in our DFT code (306 atoms): 287 s on one H100.", "PBEsol transmission in our DFT code (306 atoms): 237 s on one H100.", "LAK transmission in our DFT code (306 atoms): 295 s on one H100.", "r²SCAN transmission in our DFT code, 2 runs (102 atoms): 419 to 524 s each on 32 vCPUs (AMD EPYC, AMD EPYC 9755).", "PBEsol transmission in our DFT code, 2 runs (102 atoms): 426 to 582 s each on 32 vCPUs (AMD EPYC, Intel Xeon).", "LAK transmission in our DFT code, 2 runs (102 atoms): 616 to 718 s each on 32 vCPUs (AMD EPYC, Intel Xeon).", "r²SCAN relaxation of a bicrystal and its third vector, in our DFT code, 2 runs (56 atoms): 34 to 104 s each on 16 vCPUs (AMD EPYC 9755, Intel Xeon 6975P-C)."]}